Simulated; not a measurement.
{"material": "amorphous SiO₂/largely crystalline HfO₂ with an oxide layer of 75% Zr and 25% Ge", "family": "dipole layers between amorphous silica and largely crystalline hafnia", "design": {"dopant": "Zr", "codopant": "Ge", "share": 25}, "added_cations_1e14_per_cm2": {"Ge": 1.81, "Zr": 5.44}, "method": "Learned potentials made this structure. NEP89 quenched the two films, and PET-MAD relaxed them, and then, with every mass set to 25 u, melted the middle of the stack at 5000 K, held it at 3200 K for 4.5 ps, cooled it to 1400 K in 9 ps and then to 100 K, and relaxed it. r²SCAN at 500 eV (PAW, Γ point, dipole correction) then relaxed it for up to 12 steps, towards 0.12 eV/Å. Atoms tagged 0 stayed where the potentials put them, and those tagged 2 moved as one body. The undoped stacks' and crystalline oxides' values were calculated beforehand in the DFT code, with the same PAW files. A threshold shift is the vacuum step of a blank, which is the same stack with a layer of HfO₂, less this stack's.", "check_against_measurements": "This method missed its check: for six elements, differences between mean shifts were 0.32 V off, where 0.25 was allowed and predicting no change gives 0.44. That supports a large change's direction, and not its size. The other quantities are unchecked. No measured shift was compared for Ge. No measured shift was compared for Zr.", "limits": "There is no silicon channel, gate metal or fixed charge, and the layer was put at the interface by hand. The potentials have no explicit long-range electrostatics. PET-MAD's energies favour large dipoles more than r²SCAN's do, so it probably exaggerates differences between layers. The slab's free faces can set its gap. The melt's height is fixed by an assumed volume for each oxide, which the added thickness mostly repeats.", "note": "This is one small glass. Its step scatters from glass to glass by 0.6 to 1.2 V, depending on the layer, so only the mean of many is a prediction. A state's shares are as the DFT code divides it among the atoms, and another division would give other shares.", "zero_of_the_shifts": "The blank only adds HfO₂ to HfO₂, which should shift nothing, yet its vacuum step lies 0.26 ± 0.05 V from that of the stack with no layer, for an unknown cause. So the zero of these shifts is unsure by about that much, and those from the blank were mostly more negative than the measured ones. This layer's mean shift is negative from the blank and positive from the stack with no layer, so the calculation doesn't show which way it moves a threshold.", "threshold_shift_of_all_cells_V": {"mean": -0.097, "standard_error": 0.07, "cells": 127, "mean_from_the_stack_with_no_layer": 0.168}, "r2SCAN": {"vacuum_step_hafnia_less_silica_eV": -0.846, "slab_gap_eV": 4.141, "highest_filled_state_shares": {"O": 0.95, "Si": 0.0, "Hf": 0.04, "Zr": 0.01, "Ge": 0.0}, "lowest_empty_state_shares": {"O": 0.29, "Si": 0.02, "Hf": 0.0, "Zr": 0.69, "Ge": 0.0}, "threshold_shift_V": -0.78, "largest_force_left_eV_per_angstrom": 0.119, "dopants": {"Ge": {"effective_coordination_number": 3.98, "oxygen_bond_angstrom": 1.76, "share_of_its_oxygens_on_Si": 0.38, "share_of_its_oxygens_on_Hf": 0.5}, "Zr": {"effective_coordination_number": 4.6, "oxygen_bond_angstrom": 2.031, "share_of_its_oxygens_on_Si": 0.48, "share_of_its_oxygens_on_Hf": 0.36}}, "Si_O_Si_bridges": 41, "oxygens_on_one_Si": 14, "O_O_bonds": 0}, "structure_from_the_learned_potentials": {"cell_angstrom": [10.5, 10.5, 29.0], "elements": "O Si O O O O O O O O O O O Si Si Si O O Si Si O O O O Si Si O Si Si O Si O Si O O O O Si O Si Si O O O Si O O O O O Si O O O O O O O Si O Si O Si O O Si Si Si Si O O O O Hf O O O Hf O O O Hf O O Hf O O Hf Hf O O Hf O O O O Hf O O O O Hf Hf O Hf O Hf Hf O Hf O O O Hf O O Hf O O Hf O O O Hf Hf O Hf O O O O Hf Hf O O Hf O O O O O Hf O O O O O O O O Zr Zr O O O O Zr O O O Zr Ge O O Ge O Zr Zr", "tags": "100110001110111100110010000011100110110001111101011010011110000111001100121121222111221122211111122121222221211212221121221121112212211221112221111111111111111111111111", "positions_angstrom": [[5.917, 8.894, 13.598], [8.002, 7.991, 6.045], [7.133, 3.147, 7.416], [7.932, 6.539, 9.433], [1.01, 6.148, 10.341], [8.863, 3.274, 5.508], [6.727, 7.056, 5.658], [1.797, 2.548, 8.495], [0.124, 7.355, 12.397], [4.609, 7.213, 12.171], [2.058, 8.172, 15.414], [3.029, 1.208, 6.581], [9.414, 1.103, 11.913], [4.686, 8.8, 12.496], [8.227, 0.192, 12.706], [2.023, 6.87, 16.405], [7.755, 9.486, 5.384], [6.931, 1.698, 5.159], [4.764, 5.717, 11.644], [3.038, 9.377, 14.977], [6.109, 5.636, 7.791], [7.339, 0.576, 7.52], [10.388, 3.189, 10.349], [2.779, 5.827, 8.397], [5.842, 5.8, 6.204], [6.678, 1.872, 8.286], [9.803, 2.257, 7.964], [6.895, 0.259, 5.961], [4.341, 8.807, 9.508], [7.617, 4.735, 16.436], [0.333, 5.865, 11.798], [10.271, 7.116, 8.176], [10.006, 3.238, 6.646], [2.549, 0.395, 15.291], [7.116, 3.184, 12.112], [5.298, 10.439, 5.963], [5.902, 5.515, 10.524], [6.263, 2.03, 11.386], [10.113, 4.796, 7.091], [2.876, 5.554, 6.797], [8.895, 7.682, 8.835], [6.917, 1.993, 9.862], [8.621, 9.151, 12.41], [4.682, 9.496, 10.993], [9.958, 8.619, 11.656], [8.336, 0.409, 14.296], [8.03, 8.326, 7.63], [3.37, 5.324, 10.832], [1.516, 6.285, 6.212], [3.412, 9.292, 13.395], [0.507, 0.748, 11.426], [4.183, 9.732, 8.129], [4.663, 2.274, 11.463], [0.881, 2.665, 5.996], [4.234, 6.1, 6.074], [9.468, 8.523, 10.1], [1.331, 4.814, 12.572], [3.004, 7.914, 9.842], [2.504, 6.37, 9.849], [3.01, 3.944, 6.604], [10.464, 6.344, 6.752], [6.355, 4.455, 5.389], [4.367, 0.51, 7.167], [6.797, 0.631, 12.079], [0.651, 9.714, 11.866], [6.353, 6.365, 9.212], [2.219, 2.569, 6.915], [7.271, 3.165, 5.803], [0.355, 2.218, 9.175], [5.552, 7.774, 9.197], [9.401, 7.14, 5.746], [5.075, 1.674, 8.069], [7.394, 10.135, 20.023], [9.167, 10.246, 23.413], [3.87, 2.108, 20.043], [0.231, 10.15, 19.812], [5.666, 8.782, 22.019], [9.276, 6.011, 19.734], [2.167, 1.005, 21.833], [2.168, 3.53, 22.021], [7.417, 1.039, 23.788], [7.23, 8.688, 18.597], [3.9, 10.083, 20.022], [9.108, 2.235, 18.189], [7.416, 7.663, 22.309], [3.915, 6.29, 23.78], [0.254, 10.238, 16.534], [4.109, 3.423, 18.376], [2.167, 10.247, 23.414], [3.918, 9.098, 23.84], [9.165, 0.999, 21.83], [5.679, 0.866, 19.714], [5.859, 2.191, 18.187], [9.539, 4.777, 18.025], [2.096, 1.591, 18.032], [7.405, 7.397, 20.225], [7.449, 3.639, 18.105], [3.917, 1.04, 23.784], [2.167, 8.78, 22.022], [3.848, 7.394, 20.155], [5.668, 6.256, 21.828], [2.269, 5.894, 19.644], [3.917, 2.415, 22.314], [9.167, 3.525, 22.024], [5.667, 4.999, 23.41], [7.414, 3.849, 23.839], [3.915, 7.666, 22.311], [0.443, 3.357, 18.506], [7.416, 9.097, 23.836], [4.023, 8.647, 18.528], [5.606, 9.92, 18.258], [0.418, 3.846, 23.839], [7.417, 2.157, 20.221], [5.668, 10.248, 23.413], [9.168, 8.776, 22.021], [0.414, 6.288, 23.789], [9.013, 0.877, 19.7], [9.261, 7.936, 15.325], [9.17, 6.249, 21.828], [2.14, 0.527, 19.786], [2.161, 6.254, 21.83], [3.917, 3.849, 23.839], [0.49, 4.853, 20.012], [0.171, 8.733, 18.35], [0.416, 7.66, 22.314], [2.12, 9.395, 18.307], [5.716, 5.986, 19.736], [2.995, 6.904, 17.741], [0.417, 9.096, 23.841], [7.416, 6.29, 23.78], [2.878, 3.306, 14.022], [2.166, 4.998, 23.412], [7.416, 2.412, 22.314], [0.458, 7.438, 19.978], [3.945, 4.854, 19.988], [0.417, 2.411, 22.313], [5.667, 3.532, 22.019], [0.594, 6.958, 17.155], [4.258, 3.496, 16.341], [0.455, 2.139, 20.135], [5.669, 1.006, 21.832], [9.167, 4.997, 23.413], [0.415, 1.037, 23.785], [8.848, 9.872, 17.973], [7.019, 8.752, 16.295], [2.408, 5.575, 15.479], [8.886, 7.355, 18.179], [4.68, 4.676, 12.863], [9.338, 5.306, 11.726], [5.679, 7.374, 18.286], [0.872, 3.91, 14.547], [9.074, 6.119, 16.363], [7.563, 4.891, 19.735], [0.749, 2.634, 16.208], [10.283, 5.388, 15.076], [4.34, 9.085, 15.954], [9.074, 3.382, 11.912], [1.664, 1.743, 11.956], [5.636, 4.685, 18.214], [0.472, 0.732, 9.804], [2.998, 3.267, 12.092], [1.431, 1.032, 16.472], [5.298, 6.53, 15.181], [9.91, 3.047, 13.623], [5.73, 8.207, 15.248], [2.207, 4.321, 18.227], [8.845, 9.703, 15.791], [4.22, 4.79, 14.978]]}, "structure_after_r2SCAN": {"cell_angstrom": [10.5, 10.5, 29.0], "elements": "O Si O O O O O O O O O O O Si Si Si O O Si Si O O O O Si Si O Si Si O Si O Si O O O O Si O Si Si O O O Si O O O O O Si O O O O O O O Si O Si O Si O O Si Si Si Si O O O O Hf O O O Hf O O O Hf O O Hf O O Hf Hf O O Hf O O O O Hf O O O O Hf Hf O Hf O Hf Hf O Hf O O O Hf O O Hf O O Hf O O O Hf Hf O Hf O O O O Hf Hf O O Hf O O O O O Hf O O O O O O O O Zr Zr O O O O Zr O O O Zr Ge O O Ge O Zr Zr", "tags": "100110001110111100110010000011100110110001111101011010011110000111001100121121222111221122211111122121222221211212221121221121112212211221112221111111111111111111111111", "positions_angstrom": [[5.887, 9.009, 13.547], [8.002, 7.991, 6.045], [7.133, 3.147, 7.416], [7.932, 6.534, 9.416], [0.993, 6.261, 10.318], [8.863, 3.274, 5.508], [6.727, 7.056, 5.658], [1.797, 2.548, 8.495], [0.057, 7.427, 12.397], [4.556, 7.303, 12.151], [1.999, 8.362, 15.309], [3.029, 1.208, 6.581], [9.368, 1.193, 11.869], [4.659, 8.898, 12.459], [8.166, 0.298, 12.652], [1.946, 7.076, 16.32], [7.755, 9.486, 5.384], [6.931, 1.698, 5.159], [4.732, 5.802, 11.642], [2.976, 9.571, 14.894], [6.109, 5.636, 7.791], [7.339, 0.576, 7.52], [10.396, 3.249, 10.322], [2.779, 5.827, 8.397], [5.842, 5.8, 6.204], [6.678, 1.872, 8.286], [9.803, 2.257, 7.964], [6.895, 0.259, 5.961], [4.356, 8.831, 9.493], [7.516, 4.976, 16.35], [0.29, 5.962, 11.754], [10.271, 7.116, 8.176], [10.006, 3.238, 6.646], [2.462, 0.584, 15.185], [7.087, 3.269, 12.078], [5.298, 10.439, 5.963], [5.866, 5.578, 10.524], [6.217, 2.12, 11.364], [10.113, 4.796, 7.091], [2.876, 5.554, 6.797], [8.895, 7.682, 8.835], [6.906, 2.045, 9.852], [8.562, 9.255, 12.38], [4.687, 9.557, 10.945], [9.903, 8.694, 11.656], [8.258, 0.598, 14.224], [8.03, 8.326, 7.63], [3.341, 5.394, 10.834], [1.516, 6.285, 6.212], [3.384, 9.443, 13.319], [0.47, 0.818, 11.437], [4.183, 9.732, 8.129], [4.623, 2.377, 11.43], [0.881, 2.665, 5.996], [4.234, 6.1, 6.074], [9.434, 8.552, 10.094], [1.288, 4.926, 12.529], [3.012, 7.952, 9.804], [2.492, 6.42, 9.831], [3.01, 3.944, 6.604], [10.464, 6.344, 6.752], [6.355, 4.455, 5.389], [4.367, 0.51, 7.167], [6.732, 0.712, 12.033], [0.591, 9.787, 11.893], [6.349, 6.387, 9.203], [2.219, 2.569, 6.915], [7.271, 3.165, 5.803], [0.355, 2.247, 9.175], [5.572, 7.808, 9.176], [9.401, 7.14, 5.746], [5.075, 1.674, 8.069], [7.31, 10.381, 19.934], [9.076, 10.499, 23.317], [3.772, 2.344, 19.956], [0.136, 10.381, 19.722], [5.575, 9.035, 21.923], [9.187, 6.249, 19.646], [2.075, 1.258, 21.737], [2.076, 3.784, 21.925], [7.326, 1.292, 23.692], [7.144, 8.927, 18.515], [3.813, 10.323, 19.935], [9.025, 2.473, 18.097], [7.324, 7.917, 22.213], [3.824, 6.543, 23.684], [0.186, 10.445, 16.444], [4.012, 3.661, 18.317], [2.076, 10.5, 23.318], [3.827, 9.351, 23.744], [9.074, 1.253, 21.734], [5.589, 1.103, 19.622], [5.771, 2.432, 18.111], [9.449, 5.016, 17.936], [2.033, 1.802, 17.938], [7.314, 7.639, 20.13], [7.356, 3.882, 18.021], [3.826, 1.293, 23.688], [2.076, 9.034, 21.926], [3.751, 7.637, 20.061], [5.576, 6.51, 21.732], [2.172, 6.132, 19.563], [3.825, 2.668, 22.218], [9.075, 3.778, 21.928], [5.576, 5.252, 23.314], [7.322, 4.103, 23.743], [3.824, 7.919, 22.215], [0.348, 3.599, 18.419], [7.324, 9.351, 23.74], [3.934, 8.892, 18.44], [5.521, 10.162, 18.173], [0.327, 4.1, 23.743], [7.334, 2.408, 20.12], [5.576, 10.502, 23.317], [9.077, 9.03, 21.925], [0.323, 6.541, 23.693], [8.922, 1.119, 19.606], [9.187, 8.153, 15.235], [9.079, 6.502, 21.732], [2.049, 0.755, 19.703], [2.07, 6.507, 21.734], [3.826, 4.102, 23.743], [0.393, 5.083, 19.929], [0.091, 8.968, 18.269], [0.325, 7.913, 22.218], [2.031, 9.629, 18.22], [5.621, 6.23, 19.642], [2.912, 7.139, 17.652], [0.326, 9.35, 23.745], [7.325, 6.544, 23.684], [2.81, 3.454, 14.0], [2.075, 5.251, 23.316], [7.324, 2.666, 22.218], [0.379, 7.668, 19.885], [3.849, 5.098, 19.905], [0.326, 2.665, 22.217], [5.575, 3.785, 21.923], [0.51, 7.174, 17.056], [4.155, 3.676, 16.291], [0.379, 2.373, 20.037], [5.578, 1.259, 21.736], [9.076, 5.25, 23.317], [0.323, 1.29, 23.689], [8.766, 10.107, 17.89], [6.947, 8.955, 16.238], [2.324, 5.764, 15.413], [8.805, 7.589, 18.095], [4.659, 4.771, 12.859], [9.301, 5.392, 11.63], [5.586, 7.612, 18.195], [0.807, 4.111, 14.506], [8.993, 6.344, 16.271], [7.472, 5.143, 19.636], [0.666, 2.827, 16.129], [10.163, 5.569, 14.971], [4.27, 9.306, 15.884], [9.046, 3.473, 11.868], [1.618, 1.819, 11.969], [5.54, 4.923, 18.13], [0.46, 0.771, 9.818], [2.95, 3.351, 12.089], [1.365, 1.234, 16.388], [5.177, 6.734, 15.153], [9.894, 3.166, 13.568], [5.656, 8.392, 15.216], [2.111, 4.563, 18.138], [8.772, 9.908, 15.721], [4.156, 4.973, 14.942]]}, "run_times": ["melt and quench of 2 cells with the learned potential PET-MAD, 64 runs (168 atoms): 2,061 to 4,903 s each on 4 vCPUs (AMD EPYC, Intel Xeon).", "r²SCAN relaxation, 128 runs (168 atoms): 101 to 600 s each on 16 vCPUs (AMD EPYC, Intel Xeon).", "HSE06 single point, 4 runs (168 atoms): 434 to 776 s each on 16 vCPUs (AMD EPYC, Intel Xeon)."]}